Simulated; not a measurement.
{"formula": "Al", "space_group": "I4/mmm", "property": "electric field gradients and quadrupole couplings", "method": {"name": "r²SCAN", "program": "dft", "known_error": "In our tests on 74 crystals, 83 quadrupole couplings of various elements lay typically 10% from the measured ones, and within 25% four times in five, though small ones can be far off."}, "notes": ["The gradients are for atoms at rest. Vzz is the tensor's principal value of largest size. A coupling is the size of eQVzz/h, for the isotope's tabulated quadrupole moment Q (Stone, IAEA, INDC(NDS)-0833, 2021)."], "caution": "The crystal's structure or ground state is in some doubt; see the notes after the results.", "structure": {"cell": {"a": 3.417, "c": 2.801}, "sites": [["Al", "2a", 0, 0, 0]], "relaxed_in": "r²SCAN", "starting_structure": "a calculated one from the Alexandria database"}, "values": {"sites": {"Al": {"Vzz_1e21_V_per_m2": -0.72, "asymmetry": 0.0, "Vzz_axis": "along c (towards a neighbouring Al)", "isotope": "27Al", "quadrupole_coupling_size_MHz": 2.54, "highest_NQR_line_MHz": 0.761}}}, "ground_state": {"method": "r²SCAN", "program": "dft", "energy_above_hull_meV_per_atom": 94, "magnetic_order": "none"}, "notes_on_the_results": {"notes": ["By Löwdin's projections, Al's p orbital along the axis of Vzz holds 0.70 electrons, and the two across it 0.66 each on average. These counts move charge from anions to cations, so they compare only between sites with like neighbours, and to about 0.03 electron. In our tests an imbalance of under 0.2 electron followed the gradient poorly.", "The remaining notes are on the crystal's structure and ground state.", "Another structure of this formula, a measured one (COD 9012002) in space group Fm-3m, lies 93 meV per atom below the crystal."]}, "run_times": {"this_property": ["r²SCAN single point with electric field gradients, 2 runs (1 atom): 5 s (29×29×29 k-mesh) and 17 s (40×40×40 k-mesh) on 4 vCPUs (Intel Xeon).", "r²SCAN single point (1 atom, 24×24×24 k-mesh): 7 s on 4 vCPUs (Intel Xeon).", "Together these used 1.9 vCPU-minutes."]}}